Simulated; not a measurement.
{"formula": "ScRuIn2", "space_group": "Cmcm", "property": "optical response and colour of a metal", "method": {"name": "r²SCAN", "program": "dft", "known_error": "In our tests on 21 metals, its reflectance near 633 nm missed the measured one by 4 percentage points in the median, but by 19 to 28 in copper, TiN and AuAl₂, and in an earlier test by 38 in VN."}, "notes": ["The spectrum is that of independent particles, without local fields or spin–orbit coupling. The free electrons' damping isn't calculated, but taken as 0.1 eV. The transitions between bands are smeared by 0.1 eV, and their lifetimes, which would smooth peaks and dips, are left out.", "A reflectance is a flat surface's at normal incidence, and the colour is that of its mirror reflection in daylight. They and ε are means over polarisations. The film is free-standing and has that mean ε, and the sunlight is AM1.5G. The sphere is far smaller than the wavelength, and a value for a range is a mean over photon energy.", "The lowest plasmon is taken as the first energy at which ε₁ rises through zero with an ε₂ under 2, or under 5 if that zero is sharp. The strongest peak of energy loss can lie far higher. Over 8 eV ε₁ often grazes zero, so the plasmon can be many eV wide, and another zero could have counted. Its energy hasn't been tested against measurement."], "values": {"unscreened_plasma_energy_of_free_electrons_eV": 3.58, "least_unscreened_plasma_energy_over_polarisations_eV": 3.27, "polarisation_of_plasmon_and_onset": "along b", "lowest_plasmon_eV": 13.67, "interband_onset_eV": null, "reflectance_percent": {"450 nm": 53, "550 nm": 53, "633 nm": 52, "650 nm": 52}, "permittivity_at_633_nm": {"ε1": 5.9, "ε2": 23}, "interband_ε2": {"0.5 eV": 26, "0.75 eV": 29, "1 eV": 22, "1.25 eV": 20, "1.5 eV": 25, "2 eV": 22, "3 eV": 18, "5 eV": 9.2}, "colour_CIELAB": {"L*": 78, "a*": -1, "b*": -1, "C*": 1}, "sunlight_absorbed_by_an_opaque_piece_percent": 47, "daylight_through_a_10_nm_film_percent": 20, "width_of_hyperbolic_range_eV": 0.0, "absorption_of_a_small_sphere_in_water_um2_per_um3": {"400 to 700 nm": 11, "700 to 1350 nm": 4.6}, "mean_interband_ε2_from_800_to_2500_nm": 24}, "structure": {"cell": {"a": 3.332, "b": 10.494, "c": 9.057}, "sites": [["Sc", "4c", 0, 0.063, 0.25], ["Ru", "4c", 0, 0.7623, 0.25], ["In", "8f", 0, 0.3635, 0.0379]], "relaxed_in": "r²SCAN", "starting_structure": "a calculated one from the Alexandria database"}, "ground_state": {"method": "r²SCAN", "program": "dft", "energy_above_hull_meV_per_atom": 66, "magnetic_order": "none"}, "notes_on_the_results": {"notes": ["The free electrons' plasma energy is 3.58 eV (3.3 along a, 3.8 along b and 3.6 along c). The plasmon is given for light polarised along b, where the crystal conducts best. That polarisation's ε₁ first rises through zero at 0.76 eV, but with an ε₂ of 31 that is too damped to count as a plasmon. The lowest zero that is sharp, or has little loss, is the plasmon at 13.67 eV.", "Up to 8 eV, the mean ε₂ of the transitions between bands has local peaks of 29 at 0.8 eV and 26 at 1.6 eV. For light polarised along b, the ε₂ of the transitions between bands is already over 1 at 0.3 eV, the lowest energy that is looked at, so no onset is given. A clear window, in which it stays under 1 just above the plasmon, is looked for only where the plasmon lies under 5 eV.", "At 633 nm, by axis, ε is 13 + 13i along a, 3.9 + 30i along b and 0.93 + 25i along c. Depending on the polarisation, it reflects 42% along a, 58% along b and 56% along c, a contrast of 17 points by the unrounded values.", "The absorption of a small sphere of it in water has no strong, clear peak between 0.5 and 5 eV, but rises to 54 μm² per μm³ by 5 eV. The sphere's plasmon needs ε₁ near −3.5 and a small ε₂.", "From 2.24 eV to 3.05 eV, ε₁ is negative for one polarisation and positive for another, and that is the widest of several such stretches. But to count as hyperbolic it has to be larger in size than ε₂ in both, and no such range is 0.05 eV wide. Within that stretch it comes nearest at 2.44 eV, where ε is 11 + 23i along a, −4.9 + 22i along b and 1.8 + 19i along c."]}, "run_times": {"this_property": ["r²SCAN single point with independent-particle optics (8 atoms, 432 k-points, 216-point k-mesh for the optics, 120 bands, k·p interpolation between the k-points): 96 s on 4 vCPUs (AMD EPYC)."]}}